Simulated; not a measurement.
{"material": "amorphous Ge₅₀Sb₂₀S₃₀", "nominal_atomic_percent": {"Ge": 50.0, "S": 30.0, "Sb": 20.0}, "how_its_cells_were_made": "A learned potential (a NEP) cooled 6 melts of about 100 atoms (starting temperature 1200 K) at 0.7 K/ps, under 0.3 GPa, and another, PET-MAD, annealed them. VASP, in r²SCAN+rVV10 without spin, then relaxed each glass's atoms and volume at 0 K. The melts were cooled under a load, which was chosen to bring six trial glasses near their measured densities. So fast a quench leaves more disorder than a real glass has, and the composition may really crystallise or unmix.", "cell": "Number 4 of 6. One cell's values scatter about the glass's.", "atoms_in_the_cell": {"Ge": 50, "S": 30, "Sb": 20}, "structure": {"method": "A learned potential's quench, last relaxed in r²SCAN+rVV10 by our DFT code.", "cubic_cell_side_angstrom": 13.591, "positions_angstrom": {"Ge": [[10.45, 1.36, 4.16], [8.12, 8.09, 1.2], [5.74, 8.94, 8.87], [10.73, 11.1, 0.63], [3.58, 4.83, 12.88], [13.15, 5.8, 11.16], [8.94, 4.59, 2.98], [4.76, 6.73, 9.42], [13.34, 13.04, 11.59], [2.18, 3.7, 3.01], [6.92, 5.16, 4.31], [7.19, 9.47, 10.85], [5.78, 4.85, 0.42], [9.78, 2.41, 9.09], [12.3, 7.6, 1.89], [4.03, 8.24, 1.16], [1.72, 2.02, 12.26], [5.25, 1.68, 3.45], [4.91, 3.04, 9.49], [8.11, 7.65, 12.38], [11.65, 8.99, 13.56], [3.49, 12.93, 10.98], [11.97, 8.72, 5.32], [1.0, 5.91, 7.59], [8.26, 13.54, 6.0], [8.43, 12.45, 11.08], [1.94, 7.1, 3.91], [8.81, 10.58, 7.69], [3.94, 10.69, 8.73], [1.09, 7.85, 11.04], [9.95, 13.11, 13.0], [11.13, 6.62, 7.8], [5.66, 3.16, 5.32], [0.02, 9.66, 12.35], [8.98, 9.91, 4.26], [1.01, 12.73, 0.05], [7.4, 8.61, 7.02], [8.69, 10.41, 1.87], [8.71, 2.8, 1.29], [6.62, 6.31, 6.44], [6.38, 4.94, 9.94], [0.09, 3.74, 8.59], [9.93, 6.86, 2.39], [9.45, 0.46, 1.88], [3.37, 6.85, 11.45], [2.45, 12.55, 7.94], [7.81, 1.0, 9.86], [7.38, 5.3, 12.16], [11.87, 1.47, 6.38], [0.64, 8.09, 8.6]], "S": [[9.08, 6.87, 8.94], [1.07, 4.15, 10.75], [4.79, 10.33, 1.53], [1.25, 10.58, 0.44], [5.67, 0.99, 9.06], [1.27, 0.63, 10.36], [11.78, 4.98, 9.51], [9.25, 10.41, 10.01], [7.25, 12.2, 7.71], [13.51, 0.37, 1.57], [3.3, 13.46, 6.03], [6.86, 9.65, 4.98], [11.54, 0.73, 11.83], [4.77, 8.22, 12.59], [2.98, 10.68, 10.8], [9.81, 7.73, 4.57], [10.42, 3.87, 4.57], [7.46, 1.85, 11.94], [12.9, 11.07, 10.7], [3.06, 13.51, 13.3], [3.5, 5.35, 3.81], [12.03, 8.61, 8.62], [12.76, 9.41, 3.28], [6.61, 11.39, 11.92], [13.28, 13.3, 6.72], [3.09, 1.65, 2.77], [7.52, 2.27, 6.21], [11.7, 5.61, 12.91], [3.91, 2.81, 11.69], [10.13, 0.63, 7.67]], "Sb": [[3.5, 11.36, 3.36], [0.43, 3.16, 4.93], [1.15, 0.16, 4.77], [6.09, 2.3, 1.0], [1.25, 4.5, 0.63], [1.7, 9.97, 7.01], [5.93, 12.77, 4.19], [10.68, 11.26, 5.84], [9.35, 3.44, 12.31], [13.37, 6.17, 5.25], [7.15, 12.56, 1.6], [3.58, 3.32, 7.16], [8.2, 4.7, 7.98], [3.63, 8.91, 5.12], [6.06, 6.76, 2.26], [3.66, 6.16, 7.1], [12.09, 3.07, 2.85], [1.36, 7.29, 1.3], [11.85, 12.43, 2.65], [10.65, 7.57, 11.6]]}}, "density": {"method": "The volume that VASP's r²SCAN+rVV10 gave after the learned potential's quench.", "known_error": "It was about 4% under the measured density in 32 chalcogenide glasses and films.", "g_per_cm3": 4.65}, "thermal_conductivity": {"method": "Calculated by the harmonic theory of Allen and Feldman, in r²SCAN+rVV10 without spin, by our plane-wave PAW DFT code. That relaxed the cell's atoms again at its volume, to 0.003 eV/Å, and found its force constants by perturbation theory, at 300 eV and Γ. They were interpolated to 4×4×4 wavevectors. The long-ranged forces of the Born charges are left out in this cell, and the levels there are smeared by 0.05 eV. A mode's diffusivity sums its couplings to the others by the heat flux, and we gave that sum's delta function a Gaussian's standard deviation of 0.5 meV, which is four spacings of the lower half of the modes. The modes have Bose–Einstein statistics, and the structure is frozen at every temperature. Anharmonicity, the long free paths of sound waves, any electrons' heat and a film's interfaces are left out.", "known_error": "It usually reads low, and it failed its check on changes. For about 35 chalcogenide glasses and films at room temperature, it gave a median of about 0.75 of the measured value, and 0.6 to 1.15 for eight in ten. Most bulk selenides read about 0.7, as did Ge₂Sb₂Te₅, the best-measured film, while one laboratory's films and two Te-rich glasses mostly read high. It followed the changes among bulk Ge–Ga–Se glasses, but among like tellurides it did worse than assuming none. Other temperatures are unchecked, and many such glasses soften or crystallise below 600 K.", "at_300_k_w_per_m_k": 0.229, "along_x_y_and_z_at_300_k_w_per_m_k": [0.221, 0.247, 0.22], "by_temperature_w_per_m_k": {"100 K": 0.197, "150 K": 0.215, "200 K": 0.223, "250 K": 0.227, "300 K": 0.229, "400 K": 0.232, "500 K": 0.233, "600 K": 0.233}, "notes_on_the_results": {"cautions": ["Its response to a field was very uneven, or off by over 10% by the program's estimate, so it was run again without the field."]}}, "run_times": ["r²SCAN+rVV10 relaxation, perturbation theory with a field and Allen–Feldman sums in our DFT code (100 atoms): 666 s on 16 vCPUs (AMD EPYC).", "r²SCAN+rVV10 relaxation, perturbation theory and Allen–Feldman sums in our DFT code (100 atoms): 617 s on 16 vCPUs (AMD EPYC)."]}